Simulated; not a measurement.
{"formula": "Pt2AuAl4", "space_group": "C2/m", "property": "Mössbauer parameters", "of": {"nucleus": "197Au"}, "method": {"name": "r²SCAN", "program": "dft", "known_error": "Those of linear gold(I) were 11 to 38% too small, and those of square-planar gold(III) up to 1.9 mm/s off, most of all where the measured one is near zero."}, "notes": ["Spin–orbit coupling is left out, which can move the gradients at and beside Pt and Au. In our tests it moved some heavy elements' by next to nothing, and Bi's in Bi₂Se₃ by over half.", "The line was fitted to shifts from −1.47 to +2.45 mm/s, so one outside that range may be further off."], "values": {"sites": {"Au": {"isomer_shift_mm_per_s": null, "quadrupole_splitting_mm_per_s": -4.28, "Vzz_1e21_V_per_m2": -38.5, "asymmetry": 0.55, "Vzz_axis": "towards a neighbouring Pt"}}}, "structure": {"cell": {"a": 7.323, "b": 3.614, "c": 9.38, "beta": 104.13}, "sites": [["Pt", "4i", 0.0951, 0, 0.3026], ["Au", "2a", 0, 0, 0], ["Al", "4i", 0.1809, 0, 0.585], ["Al", "4i", 0.36, 0, 0.1613]], "relaxed_in": "r²SCAN", "starting_structure": "a calculated one from the Alexandria database"}, "ground_state": {"method": "r²SCAN", "program": "dft", "energy_above_hull_meV_per_atom": 115, "magnetic_order": "none"}, "notes_on_the_results": {"notes": ["The parameters are for atoms at rest. Velocities are for the γ ray of 77.3 keV. The splitting has the sign of eQVzz, for the ground level's tabulated quadrupole moment Q of +547 mb (Stone, IAEA, INDC(NDS)-0833, 2021).", "At Au the isomer shift comes out as +3.93 mm/s.", "By Löwdin's projections in the DFT code, Au's d orbitals hold 9.57 electrons, and dxy + dx²−y² − (dxz + dyz)/2 − dz² is +0.04, with z along the axis of Vzz. These counts move charge from anions to cations, so they compare only between sites with like neighbours, and to about 0.03 electron. A positive imbalance makes Vzz more positive, but uneven p orbitals, which aren't counted, often outweigh it.", "The isomer shift is against a source in Pt, from the density at the nucleus by a straight line that is fitted to the measured shifts of 12 sites. It misses those by nearly a fifth of their range, so the shift isn't given as a value."]}, "run_times": {"this_property": ["r²SCAN single point with electric field gradients (7 atoms, 3,630 k-points): 2.1 min on 4 vCPUs (Intel Xeon).", "r²SCAN single point with electric field gradients on a coarser k-mesh as a check (7 atoms, 1,600 k-points): 48 s on 4 vCPUs (Intel Xeon).", "r²SCAN single point (7 atoms, 784 k-points): 8 s on 16 vCPUs (AMD EPYC).", "Together these used 14 vCPU-minutes."]}}